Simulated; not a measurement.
{"series": "Ta on Ga's site in different crystals", "what_changes": "the host, in order of its band gap", "about": "These values are gathered from the members' own records, and the series may have further members that aren't given here. A pair of members is compared in the methods that have both. The methods disagree on it if two put it in opposite orders, each by more than any stated margin, and it's otherwise too close to tell if one is within that margin. Signs are counted likewise. A percentage is null where the mean size is within the margin. Agreement between methods doesn't show that they're right.", "quantities": [{"quantity": "the donor level, at which it stops being positive, in eV below the conduction-band bottom", "methods_and_checks": ["Each member is one guest atom in a supercell at one k-point, corrected for the cell's size, and usually by a larger cell in r²SCAN, which in narrow gaps has four. With VASP its structures were searched for in PBEsol and relaxed in r²SCAN, with rVV10 where that is named. The hybrids HSE06 and DD-RSH-CAM, in our DFT code, start mainly from those and from each other's, and r²SCAN's levels are set against HSE06's band edges, so the three aren't independent. Spin–orbit coupling is left out. Where an element has several sites, members may be on different ones. A value that isn't settled is left out, and the members' own records have further doubts. On 104 measured levels r²SCAN was 14% of the gap off on average, which passed our mark. It missed on 3d metals on a site and in Ge. On 105 measured levels HSE06 was 13% of the gap off on average, which passed our mark. It missed on 3d metals on a site, on interstitials and in Ge. On 98 measured levels DD-RSH-CAM was 16% of the gap off on average, which passed our mark. It missed on 3d metals on a site, on interstitials, in Ge, on single acceptors, on interstitial hydrogen and on 3d metals. The tests of the method as it's run here weren't blind: the calculation, and our rules for which values count, were refined after results on those cases had been seen, though nothing was fitted to them. In earlier blind tests against measurement, all three passed our mark on hydrogen and missed it on single donors, and r²SCAN passed it on 3d metals and missed it on single acceptors. A level in the gap is never negative, so the tally of signs says nothing here."], "members": [{"member": "GaSb (F-43m)", "note": "None was found in HSE06. None is counted, though there may be one, in DD-RSH-CAM.", "r²SCAN+rVV10": 0.83}, {"member": "GaAlSb2 (P-4m2)", "r²SCAN+rVV10": 0.8, "HSE06": 0.89, "DD-RSH-CAM": 0.98}, {"member": "GaAs (F-43m)", "r²SCAN": 0.82, "HSE06": 0.8, "DD-RSH-CAM": 1.01}, {"member": "Ga7AlAs8 (F-43m)", "r²SCAN": 0.88, "HSE06": 0.86, "DD-RSH-CAM": 1.07}, {"member": "Ga3AlAs4 (P-43m)", "r²SCAN": 0.95, "HSE06": 0.95, "DD-RSH-CAM": 1.17}, {"member": "GaAlAs2 (P-4m2)", "r²SCAN": 1.0, "HSE06": 1.02, "DD-RSH-CAM": 1.19}, {"member": "ZnInGaO4 (R3m)", "note": "A hydrogen-like model gives it in each method.", "r²SCAN": 0.03, "HSE06": 0.03, "DD-RSH-CAM": 0.03}, {"member": "GaP (F-43m)", "r²SCAN": 1.46, "HSE06": 1.45, "DD-RSH-CAM": 1.45}, {"member": "Ga3AlP4 (P-43m)", "r²SCAN": 1.27, "HSE06": 1.28, "DD-RSH-CAM": 1.33}, {"member": "GaAl3P4 (P-43m)", "r²SCAN": 1.03, "HSE06": 1.07, "DD-RSH-CAM": 1.17}, {"member": "GaAl7N8 (Cm)", "r²SCAN": 1.15, "HSE06": 1.24, "DD-RSH-CAM": 1.45}], "agreement": {"margin": 0.05, "all methods": {"on_each_member's_sign": {"agree": 9, "disagree": 0, "too_close_to_tell": 1}, "on_each_pair's_order": {"agree": 38, "disagree": 1, "too_close_to_tell": 6}}, "DD-RSH-CAM against HSE06": {"on_each_member's_sign": {"agree": 9, "disagree": 0, "too_close_to_tell": 1}, "on_each_pair's_order": {"agree": 38, "disagree": 0, "too_close_to_tell": 7}, "mean_difference": 0.126, "mean_absolute_difference_as_percent_of_the_mean_size": 13.1, "mean_absolute_difference_in_changes_between_members_as_percent_of_their_mean_size": 25.1}, "r²SCAN against HSE06": {"on_each_member's_sign": {"agree": 8, "disagree": 0, "too_close_to_tell": 1}, "on_each_pair's_order": {"agree": 33, "disagree": 0, "too_close_to_tell": 3}, "mean_difference": -0.0122, "mean_absolute_difference_as_percent_of_the_mean_size": 2.4, "mean_absolute_difference_in_changes_between_members_as_percent_of_their_mean_size": 8.6}}}, {"quantity": "the acceptor level, at which it turns negative, in eV above the valence-band top", "methods_and_checks": ["Each member is one guest atom in a supercell at one k-point, corrected for the cell's size, and usually by a larger cell in r²SCAN, which in narrow gaps has four. With VASP its structures were searched for in PBEsol and relaxed in r²SCAN, with rVV10 where that is named. The hybrids HSE06 and DD-RSH-CAM, in our DFT code, start mainly from those and from each other's, and r²SCAN's levels are set against HSE06's band edges, so the three aren't independent. Spin–orbit coupling is left out. Where an element has several sites, members may be on different ones. A value that isn't settled is left out, and the members' own records have further doubts. On 104 measured levels r²SCAN was 14% of the gap off on average, which passed our mark. It missed on 3d metals on a site and in Ge. On 105 measured levels HSE06 was 13% of the gap off on average, which passed our mark. It missed on 3d metals on a site, on interstitials and in Ge. On 98 measured levels DD-RSH-CAM was 16% of the gap off on average, which passed our mark. It missed on 3d metals on a site, on interstitials, in Ge, on single acceptors, on interstitial hydrogen and on 3d metals. The tests of the method as it's run here weren't blind: the calculation, and our rules for which values count, were refined after results on those cases had been seen, though nothing was fitted to them. In earlier blind tests against measurement, all three passed our mark on hydrogen and missed it on single donors, and r²SCAN passed it on 3d metals and missed it on single acceptors. A level in the gap is never negative, so the tally of signs says nothing here."], "members": [{"member": "GaSb (F-43m)", "note": "It is (0/−4) in DD-RSH-CAM. None was found in r²SCAN+rVV10 and HSE06.", "DD-RSH-CAM": 1.01}, {"member": "GaAlSb2 (P-4m2)", "note": "None was found in each method."}, {"member": "GaAs (F-43m)", "note": "None was found in each method."}, {"member": "Ga7AlAs8 (F-43m)", "note": "None was found in each method."}, {"member": "Ga3AlAs4 (P-43m)", "note": "None was found in each method."}, {"member": "GaAlAs2 (P-4m2)", "note": "None was found in each method."}, {"member": "ZnInGaO4 (R3m)", "note": "None is counted, though there may be one, in each method."}, {"member": "GaP (F-43m)", "r²SCAN": 2.09, "HSE06": 2.09, "DD-RSH-CAM": 2.14}, {"member": "Ga3AlP4 (P-43m)", "r²SCAN": 2.19, "HSE06": 2.22, "DD-RSH-CAM": 2.28}, {"member": "GaAl3P4 (P-43m)", "note": "None was found in each method."}, {"member": "GaN (P6_3mc)", "note": "None is counted, though there may be one, in each method."}, {"member": "Ga2O3 (C2/m)", "note": "None is counted, though there may be one, in each method."}, {"member": "Ga2O3 (R-3c)", "note": "None is counted, though there may be one, in r²SCAN and DD-RSH-CAM. It isn't settled in HSE06."}, {"member": "GaAl7N8 (Cm)", "r²SCAN": 5.09, "HSE06": 5.1, "DD-RSH-CAM": 5.71}], "agreement": {"margin": 0.05, "all methods": {"on_each_member's_sign": {"agree": 3, "disagree": 0}, "on_each_pair's_order": {"agree": 3, "disagree": 0}}, "r²SCAN against DD-RSH-CAM": {"on_each_member's_sign": {"agree": 3, "disagree": 0}, "on_each_pair's_order": {"agree": 3, "disagree": 0}, "mean_difference": -0.253, "mean_absolute_difference_as_percent_of_the_mean_size": 7.5, "mean_absolute_difference_in_changes_between_members_as_percent_of_their_mean_size": 16.0}, "HSE06 against DD-RSH-CAM": {"on_each_member's_sign": {"agree": 3, "disagree": 0}, "on_each_pair's_order": {"agree": 3, "disagree": 0}, "mean_difference": -0.24, "mean_absolute_difference_as_percent_of_the_mean_size": 7.1, "mean_absolute_difference_in_changes_between_members_as_percent_of_their_mean_size": 15.7}}}, {"quantity": "formation energy from the elements at 0 K, with the Fermi level in mid-gap, in eV", "methods_and_checks": ["The guest comes from its element at 0 K, and any atom that it replaces returns to its own, so no compound limits their chemical potentials. The Fermi level is in the middle of HSE06's gap, and each method has its own lowest charge there. The elements have r²SCAN's structures and magnetic orders in each method, but for weak moments and moves worth under 0.05 eV, and any change that r²SCAN found in a larger supercell is added in each. Unless it's noted otherwise, the r²SCAN and rev-vdW-DF2 values are VASP's, shifted by our DFT code's difference from it on single points in r²SCAN. The HSE06 value comes from the same code and supercells as its levels, with no dispersion forces. The rev-vdW-DF2 value comes from single points in VASP on r²SCAN's structures and spins, at each charge within 0.5 eV of the lowest in r²SCAN. HSE06's and rev-vdW-DF2's formation energies haven't been checked against measurements."], "members": [{"member": "GaSb (F-43m)", "note": "HSE06's value rests on elemental Ta, and a hybrid is poorly suited to a metal with partly filled d bands.", "r²SCAN+rVV10": 2.79, "HSE06": 2.85, "rev-vdW-DF2": 3.08}, {"member": "GaAlSb2 (P-4m2)", "note": "HSE06's value rests on elemental Ta, and a hybrid is poorly suited to a metal with partly filled d bands.", "r²SCAN+rVV10": 2.83, "HSE06": 2.85, "rev-vdW-DF2": 3.12}, {"member": "GaAs (F-43m)", "note": "HSE06's value rests on elemental Ta, and a hybrid is poorly suited to a metal with partly filled d bands.", "r²SCAN": 2.29, "HSE06": 2.4, "rev-vdW-DF2": 2.63}, {"member": "Ga7AlAs8 (F-43m)", "note": "The charge in mid-gap is 0 in r²SCAN, 0 in HSE06, +1 in rev-vdW-DF2. HSE06's value rests on elemental Ta, and a hybrid is poorly suited to a metal with partly filled d bands.", "r²SCAN": 2.27, "HSE06": 2.38, "rev-vdW-DF2": 2.59}, {"member": "Ga3AlAs4 (P-43m)", "note": "The charge in mid-gap is 0 in r²SCAN, 0 in HSE06, +1 in rev-vdW-DF2. HSE06's value rests on elemental Ta, and a hybrid is poorly suited to a metal with partly filled d bands.", "r²SCAN": 2.32, "HSE06": 2.4, "rev-vdW-DF2": 2.67}, {"member": "GaAlAs2 (P-4m2)", "note": "The charge in mid-gap is 0 in r²SCAN, 0 in HSE06, +1 in rev-vdW-DF2. HSE06's value rests on elemental Ta, and a hybrid is poorly suited to a metal with partly filled d bands.", "r²SCAN": 2.36, "HSE06": 2.44, "rev-vdW-DF2": 2.64}, {"member": "ZnInGaO4 (R3m)", "note": "HSE06's value rests on elemental Ta, and a hybrid is poorly suited to a metal with partly filled d bands.", "r²SCAN": -3.86, "HSE06": -3.85, "rev-vdW-DF2": -3.65}, {"member": "GaP (F-43m)", "note": "HSE06's value rests on elemental Ta, and a hybrid is poorly suited to a metal with partly filled d bands.", "r²SCAN": 1.95, "HSE06": 2.05, "rev-vdW-DF2": 2.22}, {"member": "Ga3AlP4 (P-43m)", "note": "HSE06's value rests on elemental Ta, and a hybrid is poorly suited to a metal with partly filled d bands.", "r²SCAN": 2.1, "HSE06": 2.17, "rev-vdW-DF2": 2.41}, {"member": "GaAl3P4 (P-43m)", "note": "HSE06's value rests on elemental Ta, and a hybrid is poorly suited to a metal with partly filled d bands.", "r²SCAN": 2.09, "HSE06": 2.16, "rev-vdW-DF2": 2.31}, {"member": "GaN (P6_3mc)", "note": "HSE06's value rests on elemental Ta, and a hybrid is poorly suited to a metal with partly filled d bands.", "r²SCAN": -0.84, "HSE06": -0.77, "rev-vdW-DF2": -0.56}, {"member": "Ga2O3 (C2/m)", "note": "HSE06's value rests on elemental Ta, and a hybrid is poorly suited to a metal with partly filled d bands.", "r²SCAN": -3.75, "HSE06": -3.78, "rev-vdW-DF2": -3.58}, {"member": "Ga2O3 (R-3c)", "note": "HSE06's value rests on elemental Ta, and a hybrid is poorly suited to a metal with partly filled d bands.", "r²SCAN": -3.78, "HSE06": -3.78, "rev-vdW-DF2": -3.59}, {"member": "GaAl7N8 (Cm)", "note": "HSE06's value rests on elemental Ta, and a hybrid is poorly suited to a metal with partly filled d bands.", "r²SCAN": 0.47, "HSE06": 0.62, "rev-vdW-DF2": 0.69}], "agreement": {"margin": 0.1, "all methods": {"on_each_member's_sign": {"agree": 14, "disagree": 0}, "on_each_pair's_order": {"agree": 79, "disagree": 0, "too_close_to_tell": 12}}, "rev-vdW-DF2 against HSE06": {"on_each_member's_sign": {"agree": 14, "disagree": 0}, "on_each_pair's_order": {"agree": 79, "disagree": 0, "too_close_to_tell": 12}, "mean_difference": 0.203, "mean_absolute_difference_as_percent_of_the_mean_size": 8.2, "mean_absolute_difference_in_changes_between_members_as_percent_of_their_mean_size": 2.0}, "r²SCAN against HSE06": {"on_each_member's_sign": {"agree": 12, "disagree": 0}, "on_each_pair's_order": {"agree": 56, "disagree": 0, "too_close_to_tell": 10}, "mean_difference": -0.0683, "mean_absolute_difference_as_percent_of_the_mean_size": 3.1, "mean_absolute_difference_in_changes_between_members_as_percent_of_their_mean_size": 2.0}, "r²SCAN+rVV10 against HSE06": {"on_each_member's_sign": {"agree": 2, "disagree": 0}, "on_each_pair's_order": {"agree": 0, "disagree": 0, "too_close_to_tell": 1}, "mean_difference": -0.04, "mean_absolute_difference_as_percent_of_the_mean_size": 1.4, "mean_absolute_difference_in_changes_between_members_as_percent_of_their_mean_size": null}}}]}